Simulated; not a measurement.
{"formula": "(C6H10N2)Br2", "space_group": "P-1", "property": "relaxed structure and formation energy", "method": {"name": "r²SCAN+rVV10", "program": "dft", "known_error": "On molecular and organic crystals with hydrogen in our tests, none with a Hubbard U, it put 14 formation energies 0.1 eV per atom below their measured enthalpies, and made volumes 5% too small, on average. Its competing phases and elements may have used any of our builds. Put on one zero, their energies agreed within 0.13 meV per atom in nine of ten, but about one magnetic run in fifty ended in another state."}, "notes": ["The hull is built from a list of measured and predicted phases of these elements, in the same method. Most of those were relaxed by a learned potential and then loosely by DFT, which in a few left the potential's cell as it was.", "The formation energy leaves out zero-point energy, which matters with so much hydrogen, and in our tests those of compounds rich in N–H bonds lay 0.06 to 0.19 eV per atom below their measured enthalpies.", "The cohesive energy is relative to free atoms, and not to free molecules.", "An organic compound can lie far above the hull and still keep, since its bonds change only over high barriers.", "A label such as C1 counts that element's sites, in the structure's order.", "The formation energy is relative to graphite, H₂ molecules, N₂ molecules and solid Br₂.", "In a crystal of molecules, the gap in r²SCAN+rVV10 was typically 35 to 45% narrower than by G₀W₀ in our tests."], "structure": {"cell": {"a": 4.445, "b": 6.086, "c": 8.5, "alpha": 103.7, "beta": 103.68, "gamma": 101.77}, "sites": [["C", "2i", 0.057, 0.2201, 0.1157], ["C", "2i", 0.177, 0.8447, 0.0403], ["C", "2i", 0.2296, 0.0639, 0.1535], ["H", "2i", 0.1042, 0.391, 0.2065], ["H", "2i", 0.3161, 0.7261, 0.0731], ["H", "2i", 0.3693, 0.1653, 0.4173], ["H", "2i", 0.3664, 0.7023, 0.6619], ["H", "2i", 0.4017, 0.9882, 0.6689], ["N", "2i", 0.4728, 0.136, 0.3182], ["Br", "2i", 0.1919, 0.3063, 0.6393]], "relaxed_in": "r²SCAN+rVV10", "before_relaxation": {"source": "a measured one from the Crystallography Open Database", "space_group": "P-1", "cell": {"a": 4.449, "b": 6.089, "c": 8.701, "alpha": 103.62, "beta": 104.62, "gamma": 101.39}, "sites": [["C", "2i", 0.0507, 0.2192, 0.1127], ["C", "2i", 0.1781, 0.8464, 0.043], ["C", "2i", 0.2259, 0.0638, 0.1535], ["H", "2i", 0.0875, 0.368, 0.1904], ["H", "2i", 0.3005, 0.7431, 0.0734], ["H", "2i", 0.3692, 0.1808, 0.3986], ["H", "2i", 0.3718, 0.7389, 0.6713], ["H", "2i", 0.4531, 0.9843, 0.6642], ["N", "2i", 0.4654, 0.1374, 0.32], ["Br", "2i", 0.1921, 0.3056, 0.6379]]}}, "values": {"formation_energy_eV_per_atom": -0.246, "energy_above_hull_meV_per_atom": 145, "cohesive_energy_eV_per_atom": 4.35, "band_gap_eV": 3.95, "gap_is_direct": false, "least_direct_gap_eV": 4.05, "density_g_per_cm3": 2.15, "volume_Å3_per_atom": 10.43, "magnetic_order": "none", "dimensions_of_bonding": 0, "is_polar": false, "nearest_neighbours_Å": {"H–N": 1.04, "C–H": 1.08, "C–C": 1.39, "H–Br": 2.27}, "neighbours": {"C1 and C2": "1 H at 1.08 Å and 2 C at 1.39 Å (C–C–C 119°)", "C3": "2 C at 1.39 Å and 1 N at 1.46 Å", "H1 and H2": "1 C at 1.08 Å", "H3, H4 and H5": "1 N at 1.04 to 1.05 Å, facing 1 Br at 2.27 to 2.35 Å (N–H···Br 158 to 171°)", "N": "3 H (2 at 1.04 and 1 at 1.05 Å) and 1 C at 1.46 Å", "Br": "3 H (1 at 2.27, 1 at 2.32 and 1 at 2.35 Å)"}, "lowest_mixture_of_other_formulas": [{"formula": "NH4Br", "space_group": "P-43m", "share_of_atoms": 0.6, "formation_energy_eV_per_atom": -0.6, "structure_is_from": "the Materials Project"}, {"formula": "C", "share_of_atoms": 0.275}, {"formula": "CH4", "space_group": "I-43m", "share_of_atoms": 0.125, "formation_energy_eV_per_atom": -0.258, "structure_is_from": "the Materials Project"}], "energy_above_that_mixture_meV_per_atom": 145}, "measured": ["Measured at 100 K: a = 4.449 Å, b = 6.089 Å, c = 8.701 Å, α = 103.62°, β = 104.62° and γ = 101.39° (Chemical Communications, 2006; COD 7101076). The relaxed volume is 2.1% smaller. In the measured cell, the relaxed fractional coordinates put every atom but H within 0.05 Å of its measured place, and every H within 0.25 Å. A measured place of H is often rough, above all where it was found with X-rays, which hardly see H and put it too near the atom that it is bonded to.", "Measured: volume 10.66 Å³/atom (100 K, diffraction)."], "notes_on_the_results": {"notes": ["DFT reaches this structure both by itself and after a learned potential has taken the relaxation's first steps. No distortion of lower symmetry was looked for, except any that an order of spins or orbitals brings, so the crystal may be unstable against one.", "The strongest bonds, judged by their lengths, form separate C₆H₁₀N₂ groups and single Br atoms, and the shortest contact between those is H–Br at 2.27 Å. Between atoms other than H it is N–Br at 3.30 Å.", "An estimate puts this formula's other structure higher. It rests on a stored DFT result in the DFT code's r²SCAN+D4, shifted by a fit to the scale of the DFT code's r²SCAN+rVV10. Only the shift depends on a structure that a learned potential relaxed.", "No moments survive from a start with parallel spins.", "The band gap is indirect, from the zone-boundary point k = (0.5, 0, 0) to the zone-boundary point k = (0, 0.5, −0.5). The least direct gap lies at a point near k = (0.02, 0.43, −0.47). Here k is in the reciprocal axes of the conventional cell."]}, "run_times": {"relaxation_and_ground_state": ["r²SCAN+rVV10 single point, 2 runs (20 atoms, 60 k-points, spin-polarised): 7 to 8 s each on 16 vCPUs (Intel Xeon).", "r²SCAN+rVV10 relaxation, 4 runs (20 atoms): from 8 s (36 k-points, 6 steps) to 18 s (60 k-points, 12 steps) on 16 vCPUs, summing to 50 s.", "r²SCAN+rVV10 single point with band energies, 3 runs (20 atoms, 60 k-points): from 6 s (bands at 60 k-points) to 9 s (bands at 185 k-points) on 16 vCPUs (AMD EPYC), summing to 22 s.", "Together these used 23 vCPU-minutes."]}}